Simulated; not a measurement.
{"formula": "NH4B11O16(OH)2", "space_group": "C2/c", "property": "effective masses", "method": {"name": "r²SCAN+rVV10 without spin–orbit coupling or phonons, as the bare bands' conductivity masses, averaged over each edge's carriers at 300 K", "program": "The DFT code and BoltzTraP2 26.3.1", "known_error": "We have no test on bands as narrow as its holes', whose masses depend strongly on the functional, and whose real carriers often hop as small polarons, while in our tests the electrons' masses of 12 semiconductors were 8% off HSE06's."}, "notes": ["The layers lie in the ab plane.", "A carrier's mass is the harmonic mean over directions.", "The distance to the next band is the least at one k-point, among the states within 0.1 eV of the edge.", "A density-of-states mass gives the effective density of states at 300 K, and can lie under the conductivity mass where a band isn't parabolic.", "The remaining notes are on the crystal's structure and ground state.", "The gap in r²SCAN+rVV10 is typically 20 to 30% too narrow, by our tests."], "values": {"electron_mass_mₑ": 0.62, "electron_masses_by_direction_mₑ": {"at 4° from [101]": 0.57, "along b": 0.62, "at 13° from [10−1]": 0.68}, "electron_mass_within_layers_mₑ": 0.62, "electron_density_of_states_mass_mₑ": 0.62, "effective_density_of_conduction_states_at_300_K_per_cm3": 1.2e+19, "conduction_bottom_at": "Γ", "distance_to_the_next_conduction_band_eV": 0.7, "hole_mass_mₑ": 9.1, "hole_masses_by_direction_mₑ": {"at 6° from c": 3.8, "along b": 25, "at 6° from the normal to the bc plane": 36}, "hole_mass_within_layers_mₑ": 26, "hole_density_of_states_mass_mₑ": 8.0, "effective_density_of_valence_states_at_300_K_per_cm3": 5.7e+20, "valence_top_at": "Γ", "distance_to_the_next_valence_band_eV": 0.0}, "structure": {"cell": {"a": 14.177, "b": 9.952, "c": 10.686, "beta": 108.04}, "sites": [["N", "4e", 0, 0.2337, 0.25], ["H", "8f", 0.0586, 0.1742, 0.2994], ["H", "8f", 0.02, 0.2921, 0.1831], ["H", "8f", 0.194, 0.2715, 0.8163], ["B", "4e", 0, 0.862, 0.25], ["B", "8f", 0.0249, 0.2589, 0.9557], ["B", "8f", 0.0967, 0.0864, 0.6032], ["B", "8f", 0.1438, 0.4376, 0.0719], ["B", "8f", 0.2202, 0.022, 0.4891], ["B", "8f", 0.2283, 0.3673, 0.678], ["O", "8f", 0.056, 0.1947, 0.5246], ["O", "8f", 0.06, 0.2267, 0.857], ["O", "8f", 0.0634, 0.3558, 0.0505], ["O", "8f", 0.0669, 0.0519, 0.7065], ["O", "8f", 0.1555, 0.4632, 0.6645], ["O", "8f", 0.1648, 0.0071, 0.5711], ["O", "8f", 0.2072, 0.4268, 0.9987], ["O", "8f", 0.21, 0.1263, 0.4006], ["O", "8f", 0.238, 0.263, 0.7623]], "relaxed_in": "r²SCAN+rVV10", "starting_structure": "a measured one from the Crystallography Open Database"}, "ground_state": {"method": "r²SCAN+rVV10", "program": "dft", "energy_above_hull_meV_per_atom": 13, "magnetic_order": "none"}, "run_times": {"this_property": ["r²SCAN+rVV10 single point with band energies, 5 runs (72 atoms, 18 k-points): from 20 s (bands at 25 k-points) to 98 s (bands at 320 k-points) on 16 vCPUs (AMD EPYC), summing to 5.2 min.", "BoltzTraP2, band interpolation and Boltzmann transport (72 atoms, 8 bands, 421 irreducible k-points): 4 s on 4 vCPUs (AMD EPYC).", "Together these used 84 vCPU-minutes."]}}